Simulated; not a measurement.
{"film": "amorphous In–Ga oxide (In:Ga = 3:1)", "defect": "one added H", "method": "Plane-wave PAW DFT in VASP 6.6.1, with the potentials In_d, Ga_d_GW, Zn, O and H, at 450 eV, in a periodic amorphous cell of about 72 metal atoms, made self-consistent at the one k-point (¼, ¼, ¼). Each run begins with a rough one in PBEsol, which in a charged cell gives a BRMIX warning, as it starts from neutral atoms. Every run is a single point at a structure that r²SCAN relaxed in our DFT code, in a cell that a learned potential had quenched. A defect's structure is a minimum from a search about one site. It needn't be the lowest there, nor its charge the stable one. The cell has one defect for about 100 O, and a uniform background cancels any charge. Its O are matched to the perfect film's by the least movement, which also names any vacant site, and a distance from the defect is from the nearest of that site and its H. The O K edge is the absorption of X-rays by one O's 1s electron, in the dipole approximation, as the mean of three polarisations. The cell is made self-consistent, without spin, with a whole 1s electron or half of one taken from that O and from the cell, in the meta-GGA r²SCAN or LAK. With that density held, the empty levels are found at four special k-points. A line's energy is its level, plus the cost in total energy of the whole hole in the same functional, plus one constant for each method, which puts crystalline ZnO's highest peak at 537.6 eV, the median of seven published spectra, which span 1.1 eV. Lines are Gaussians, 1 eV wide at half height, and there are no vibrations or excitations of a second electron. Everything is for 528 to 548 eV. The edge is where the cross-section first reaches 0.25 Mb, the mean energy is weighted by it, and a peak is a maximum that stands out by 3% of the highest. An initial-state shift is the depth of r²SCAN's 1s level with no hole, less the mean in the perfect cell. For that, the levels of the half of the atoms that lie furthest from the defect are aligned with the perfect cell's. The O is the hydroxyl's, or at a vacancy the one within 4 Å whose level the vacancy changes most, up or down. It's compared with the O at the same site of the perfect film. A film's spectrum would be the mean over all its O. The initial-state shifts aren't corrected for the charged defect's periodic images or background. In, Ga and Zn count as bonded to O within 2.65, 2.35 and 2.5 Å, and to H within 2.45, 2.2 and 2.25, and H to O within 1.3.", "film's_making": "The film is modelled by 8 cubic, periodic and stoichiometric cells of 180 atoms, with no surface and no hydrogen of their own. A learned potential cooled each from a melt, at 10 K/ps from 1,900 to 700 K, at no pressure. r²SCAN relaxed the cells to zero pressure, though a cube keeps a shear stress of about 1 GPa, and aged them: it put a vacancy (neutral, and +2) or a proton at each O, or a hydride beside each metal atom, relaxed, undid that and relaxed again, and kept any form that was over 0.04 eV lower with no O–O or metal–metal bond. A wider search can still find lower ones. A sputtered or ALD film isn't made so, and its structure may differ.", "known_errors": "At three sites in r²SCAN with a whole hole, a 3×3×3 mesh in place of the four k-points changed the cross-section by 1% on average, and moved the edge and peaks by at most 0.1 eV, though a faint peak can come or go. No larger cell was tried, and no second code has repeated a spectrum.", "lab_check": "Six measured peaks of crystalline β-Ga₂O₃, In₂O₃ and Mg(OH)₂ were compared with our nearest ones. On the scale that we had fixed beforehand, from the highest peaks of ZnO and MgO, r²SCAN's with a whole hole were 1.0 eV off on average, or 30% of the peaks' spacing, which misses our bar of 15%. That matched different peaks of MgO, so after seeing the spectra we set the scale here on ZnO alone. On it the miss is 0.5 eV (15%) with a whole hole in either functional, which is no fresh test. Half a hole does as well on the oxides, but gives no separate first peak in the hydroxide. The heights weren't checked, and we found no measured spectrum of a film like these or of a defect.", "series": "O K edges: added H atoms in amorphous In–Ga oxide (In:Ga = 3:1)", "cell": {"name": "cell 6, site 151", "atoms_with_no_defect": "In54 Ga18 O108", "side_Å": 13.28, "film's_density_g/cm³": 6.51}, "charge": "+1", "hydrogen_is": "a hydroxyl", "atoms_within_4_Å_of_the_defect_or_described_below,_by_their_numbers_in_this_cell,_xyz_in_Å": "H 180: 0.00 0.00 0.00; O 84: -0.28 -0.17 0.92; O 107: -0.90 -0.89 -1.52; Ga 58: -2.14 -0.56 0.15; In 9: 0.71 1.40 2.01; O 174: 1.00 1.49 -1.94; O 151: -2.41 1.33 0.15; In 0: -0.02 -2.78 -1.07; O 119: 2.44 1.64 0.86; Ga 55: 2.54 1.51 -0.91; O 152: -1.81 -2.51 0.31; In 2: 0.56 -0.24 -3.14; O 144: 1.22 -0.39 3.21; O 106: 1.00 -3.26 0.69; O 117: 0.12 3.50 1.19; In 35: 2.21 -2.01 2.24; O 173: 3.39 0.04 -1.58; In 46: -0.97 -3.05 2.11; O 156: -3.48 -0.49 1.61; O 83: 1.29 -2.39 -2.81; O 100: -0.82 2.14 3.27", "O": "atom 84", "is": "a hydroxyl's O", "neighbours_(and_how_many_O_each_metal_has)": "Ga at 2.05 Å (6 O), In at 2.15 Å (6 O); H at 0.973 Å", "from_the_defect_Å": 0.97, "in_the_perfect_film": "Ga at 1.90 Å (6 O), In at 2.15 Å (5 O), In at 2.29 Å (6 O)", "moved_from_there_Å": 0.73, "initial-state_shift_in_r²SCAN_eV": 0.66, "of_which_the_change_from_the_perfect_film_eV": 1.18, "absorption_in_the_perfect_film": {"cross-section_in_Mb_at_every_0.5_eV_from_528_eV": {"r²SCAN, whole hole": "0.00 0.00 0.00 0.01 0.03 0.11 0.28 0.52 0.70 0.73 0.66 0.65 0.75 0.73 0.56 0.39 0.40 0.54 0.65 0.72 0.71 0.73 0.82 0.81 0.67 0.59 0.53 0.45 0.45 0.47 0.46 0.42 0.36 0.34 0.35 0.35 0.34 0.32 0.31 0.33 0.37", "r²SCAN, half a hole": "0.00 0.00 0.01 0.03 0.07 0.16 0.31 0.55 0.74 0.79 0.78 0.75 0.78 0.82 0.61 0.44 0.51 0.61 0.70 0.74 0.75 0.84 0.95 0.96 0.91 0.81 0.65 0.61 0.63 0.61 0.56 0.46 0.41 0.41 0.41 0.41 0.39 0.37 0.38 0.42 0.40", "LAK, whole hole": "0.00 0.00 0.00 0.01 0.04 0.14 0.33 0.54 0.68 0.70 0.65 0.63 0.74 0.72 0.55 0.38 0.39 0.52 0.61 0.68 0.69 0.69 0.78 0.79 0.65 0.57 0.52 0.45 0.45 0.47 0.45 0.41 0.36 0.34 0.35 0.34 0.33 0.31 0.30 0.32 0.36"}, "peaks_in_eV_(and_Mb)": {"r²SCAN, whole hole": "532.3 (0.73), 534.2 (0.76), 539.2 (0.85), 542.5 (0.47)", "r²SCAN, half a hole": "532.5 (0.79), 534.4 (0.83), 539.2 (0.97)", "LAK, whole hole": "532.3 (0.70), 534.2 (0.76), 539.3 (0.81), 542.5 (0.47)"}, "edge_eV": {"r²SCAN, whole hole": 530.93, "r²SCAN, half a hole": 530.83, "LAK, whole hole": 530.81}, "mean_energy_eV": {"r²SCAN, whole hole": 538.43, "r²SCAN, half a hole": 538.58, "LAK, whole hole": 538.4}}, "absorption_with_the_defect": {"cross-section_in_Mb_at_every_0.5_eV_from_528_eV": {"r²SCAN, whole hole": "0.00 0.00 0.00 0.00 0.00 0.00 0.00 0.01 0.02 0.08 0.22 0.46 0.71 0.85 1.01 1.30 1.31 0.95 0.78 0.75 0.79 0.78 0.70 0.62 0.55 0.54 0.59 0.64 0.59 0.49 0.47 0.50 0.51 0.45 0.39 0.38 0.41 0.50 0.52 0.45 0.39", "r²SCAN, half a hole": "0.00 0.00 0.00 0.00 0.00 0.00 0.00 0.02 0.04 0.09 0.19 0.36 0.55 0.62 0.68 0.91 1.09 0.96 0.77 0.78 0.93 1.00 0.93 0.81 0.77 0.80 0.83 0.80 0.72 0.67 0.63 0.65 0.64 0.54 0.48 0.45 0.51 0.57 0.57 0.51 0.45", "LAK, whole hole": "0.00 0.00 0.00 0.00 0.00 0.00 0.00 0.01 0.03 0.09 0.23 0.47 0.73 0.89 1.03 1.24 1.29 0.99 0.79 0.73 0.73 0.71 0.63 0.58 0.53 0.51 0.54 0.61 0.60 0.50 0.46 0.49 0.51 0.48 0.42 0.39 0.40 0.48 0.52 0.45 0.39"}, "peaks_in_eV_(and_Mb)": {"r²SCAN, whole hole": "535.7 (1.38), 538.2 (0.80), 541.5 (0.64), 546.8 (0.52)", "r²SCAN, half a hole": "536.0 (1.09), 538.5 (1.00), 541.1 (0.83), 543.7 (0.66), 546.7 (0.58)", "LAK, whole hole": "535.8 (1.32), 541.7 (0.62), 544.0 (0.51), 546.9 (0.52)"}, "edge_eV": {"r²SCAN, whole hole": 533.07, "r²SCAN, half a hole": 533.2, "LAK, whole hole": 533.05}, "mean_energy_eV": {"r²SCAN, whole hole": 539.4, "r²SCAN, half a hole": 540.02, "LAK, whole hole": 539.38}}, "change_from_the_perfect_film_eV": {"edge": {"r²SCAN, whole hole": 2.15, "r²SCAN, half a hole": 2.37, "LAK, whole hole": 2.23}, "mean energy": {"r²SCAN, whole hole": 0.96, "r²SCAN, half a hole": 1.44, "LAK, whole hole": 0.98}}, "run_times": ["r²SCAN ground state, with core levels and field gradients, in VASP, 2 runs (180 to 181 atoms): 651 to 853 s each on 16 vCPUs (AMD EPYC).", "r²SCAN single point with a core hole, and its absorption at that density, in VASP, 2 runs (180 to 181 atoms): 1,790 to 2,442 s each on 16 vCPUs (AMD EPYC, Intel Xeon).", "r²SCAN single point with half a core hole, and its absorption at that density, in VASP, 2 runs (180 to 181 atoms): 3,289 to 3,430 s each on 16 vCPUs (AMD EPYC).", "LAK single point with a core hole, and its absorption at that density, in VASP, 2 runs (180 to 181 atoms): 3,276 to 3,797 s each on 16 vCPUs (Intel Xeon).", "LAK ground state, with core levels and field gradients, in VASP, 2 runs (180 to 181 atoms): 660 to 806 s each on 16 vCPUs (AMD EPYC)."]}